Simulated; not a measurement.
{"formula": "NaTl2CrF6", "space_group": "Fm-3m", "property": "magnetic ground state among collinear orders", "method": {"name": "r²SCAN+U (U = 1 eV on Cr)", "program": "dft", "known_error": "On oxides and halides with a U in our tests, it told rightly whether a magnet has a net moment or is an antiferromagnet in 158 of 184, missed measured ordered moments by 0.3 μB on average, and gave an order to 10 of 11 that really have none. Its competing phases and elements may have used any of our builds. Put on one zero, their energies agreed within 0.13 meV per atom in nine of ten, but about one magnetic run in fifty ended in another state."}, "notes": ["The moments are spins alone, and a site's is that within a sphere whose radius is about 0.4 of its atom's shortest bond.", "The values with spin–orbit coupling rest on a further run, with no atom moved and the spins started along c. All the others leave it out.", "In our tests on five chlorides and bromides, the gap in r²SCAN with a U was up to 1.5 eV too narrow. We have tested no fluoride, whose gap may be several eV too narrow."], "caution": "Some of these results are doubtful; see the notes after them.", "values": {"magnetic_order": "ferromagnetic", "kind_of_order_is_decided_in_this_method": false, "net_moment_μB_per_formula_unit": 3.0, "magnetisation_T": 0.23, "site_moments_μB": {"Cr": 2.41}, "with_spin_orbit": {"sizes_of_spin_moments_μB": {"Cr": 2.41}, "net_spin_moment_μB_per_formula_unit": 3.0}, "without_it_on_the_same_k_points": {"sizes_of_spin_moments_μB": {"Cr": 2.41}, "net_spin_moment_μB_per_formula_unit": 3.0}, "list_of_orders": [{"order": "spins opposed in 2/3 of the Cr–Cr pairs at 5.95 Å", "energy_meV_per_magnetic_atom": -0.2}, {"order": "spins opposed in half of the Cr–Cr pairs at 5.95 Å", "energy_meV_per_magnetic_atom": -0.1}, {"order": "parallel spins", "energy_meV_per_magnetic_atom": 0}, {"order": "no moments", "energy_meV_per_magnetic_atom": 3866}]}, "structure": {"cell": {"a": 8.418}, "sites": [["Na", "4a", 0, 0, 0], ["Tl", "8c", 0.25, 0.25, 0.25], ["Cr", "4b", 0.5, 0.5, 0.5], ["F", "24e", 0.2717, 0, 0]], "relaxed_in": "r²SCAN+U (U = 1 eV on Cr)", "starting_structure": "a calculated one from the Open Quantum Materials Database"}, "ground_state": {"method": "r²SCAN+U", "program": "dft", "energy_above_hull_meV_per_atom": 0}, "notes_on_the_results": {"notes": ["By their coarse meshes of k-points, the list's energies can be several meV off.", "The lowest orders that were compared lie within 1 meV per magnetic atom of each other, so in this method the crystal would order only below about 10 K, if at all, unless other pairs of spins couple more strongly.", "The magnetic order is undecided, since the lowest states are too close to rank with confidence. One of them has opposed spins and no net moment, and the values are for another.", "No state is clearly lower than this one, of those found from four collinear starts. The list's distances and energies, per Cr, are from rougher runs with fewer k-points, on the structure relaxed from parallel spins. With the full k-points, and relaxed only where that promised a gain, the best other state lies 0.2 meV per Cr lower. That is so slight that parallel spins are shown by convention. The gap depends on the order: in r²SCAN+U and on the same k-points, another state, with opposed spins and no net moment, has a gap that is 0.17 eV wider. In the rougher runs, an opposed order at −0.1 meV per Cr has a gap in r²SCAN+U that is 0.22 eV wider than parallel spins'. In the list, the state at +3866 is a metal."]}}